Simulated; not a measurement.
{"material": "amorphous Ta₆₄Si₃₀Te₆ oxide", "nominal_atomic_percent": {"O": 69.88, "Si": 9.04, "Ta": 19.28, "Te": 1.81}, "how_its_cells_were_made": "The learned potential PET-MAD-S 1.6 cooled 6 melts of about 100 atoms (starting temperature 3900 to 4500 K) at 87 to 98 K/ps, with its pressure corrected to DFT's, to 45% of their starting temperature, and then to 300 K in a few ps. VASP, in r²SCAN+rVV10 without spin, then relaxed each glass's atoms and volume at 0 K. Springs kept the hot anions from pairing. So fast a quench leaves more disorder than a real glass has, and the composition may really crystallise or unmix.", "cell": "Number 1 of 6. One cell's values scatter about the glass's.", "atoms_in_the_cell": {"O": 72, "Si": 9, "Ta": 20, "Te": 2}, "structure": {"method": "A learned potential's quench, last relaxed in r²SCAN+rVV10 by our DFT code.", "cubic_cell_side_angstrom": 11.401, "positions_angstrom": {"O": [[7.23, 10.71, 6.14], [9.6, 11.26, 2.85], [10.7, 1.59, 6.99], [4.1, 3.48, 10.02], [4.51, 2.3, 1.93], [0.27, 10.61, 1.48], [1.22, 3.82, 0.06], [2.19, 5.78, 6.41], [2.96, 10.41, 0.98], [3.68, 1.01, 10.93], [8.8, 3.47, 11.07], [6.45, 3.73, 3.17], [9.13, 5.65, 0.83], [4.01, 5.07, 4.64], [0.48, 8.05, 6.45], [10.18, 6.52, 7.85], [4.08, 1.5, 8.2], [2.17, 5.04, 9.01], [9.27, 9.39, 5.48], [8.07, 9.63, 0.92], [4.42, 4.83, 2.02], [5.82, 11.36, 1.09], [7.13, 9.99, 3.47], [2.16, 3.72, 2.87], [6.74, 3.5, 8.4], [2.64, 6.39, 2.73], [5.28, 6.99, 3.22], [11.06, 8.63, 3.3], [6.17, 1.68, 5.62], [5.41, 9.23, 4.93], [3.91, 7.11, 9.01], [10.91, 5.0, 10.18], [1.9, 2.19, 9.36], [5.75, 5.54, 10.21], [7.11, 1.07, 3.46], [4.39, 7.16, 6.01], [2.3, 9.14, 8.38], [9.2, 10.75, 7.79], [8.47, 1.35, 9.03], [0.36, 10.66, 5.2], [10.78, 2.46, 1.29], [10.52, 8.1, 0.75], [6.94, 6.75, 0.74], [10.62, 2.58, 9.32], [4.55, 11.32, 6.06], [0.45, 2.48, 4.76], [8.31, 5.23, 9.57], [2.83, 9.25, 5.77], [9.08, 2.82, 4.84], [10.63, 0.3, 10.61], [9.18, 3.75, 7.36], [10.87, 5.2, 5.36], [3.27, 2.18, 5.59], [3.02, 5.85, 0.06], [4.63, 11.27, 3.35], [0.18, 5.48, 1.66], [0.24, 10.67, 8.24], [8.53, 0.93, 0.84], [7.42, 7.23, 5.26], [4.03, 9.54, 10.14], [0.34, 4.17, 7.46], [4.63, 4.87, 7.29], [6.96, 6.09, 7.67], [7.99, 8.54, 7.64], [1.32, 8.89, 10.96], [2.31, 0.95, 2.84], [6.78, 4.23, 5.84], [8.51, 7.68, 10.22], [4.82, 9.13, 7.58], [8.28, 7.72, 2.71], [6.39, 3.69, 0.63], [2.18, 0.21, 6.91]], "Si": [[3.56, 1.0, 6.74], [3.82, 8.68, 8.76], [3.78, 5.7, 6.13], [5.45, 3.59, 1.91], [4.34, 8.78, 6.06], [3.52, 2.02, 9.66], [8.38, 9.83, 6.8], [6.3, 4.66, 7.34], [4.11, 5.91, 3.23]], "Ta": [[4.02, 0.45, 1.7], [8.61, 7.8, 0.83], [10.33, 0.59, 8.64], [10.48, 4.3, 0.43], [0.83, 3.76, 9.34], [8.56, 3.18, 9.06], [3.88, 5.41, 9.87], [10.52, 3.24, 6.08], [10.37, 10.05, 4.15], [0.31, 6.17, 6.67], [7.47, 11.17, 1.91], [6.0, 11.27, 4.81], [6.77, 8.0, 3.88], [1.96, 5.0, 1.48], [8.47, 6.92, 8.5], [7.32, 5.15, 11.24], [1.32, 9.88, 6.8], [7.21, 2.84, 4.64], [2.13, 2.29, 4.06], [10.38, 0.66, 1.02]], "Te": [[2.38, 10.43, 10.53], [0.73, 8.75, 1.45]]}}, "density": {"method": "The volume that VASP's r²SCAN+rVV10 gave after the learned potential's quench.", "known_error": "It was 4% from the measured density (root mean square) in 45 oxide glasses and dense films.", "g_per_cm3": 5.91}, "thermal_conductivity": {"method": "Calculated by the harmonic theory of Allen and Feldman, in r²SCAN+rVV10 without spin, by our plane-wave PAW DFT code. That relaxed the cell's atoms again at its volume, to 0.003 eV/Å, and found its force constants by perturbation theory, at 500 eV and Γ. They were interpolated to 4×4×4 wavevectors, with the long-ranged forces of the Born charges. A mode's diffusivity sums its couplings to the others by the heat flux, and we gave that sum's delta function a Gaussian's standard deviation of 1.2 meV, which is four spacings of the lower half of the modes. The modes have Bose–Einstein statistics, and the structure is frozen at every temperature. Anharmonicity, the long free paths of sound waves, any electrons' heat and a film's interfaces are left out.", "known_error": "It usually reads low, and it failed its check on films. For about 55 bulk oxide glasses at room temperature, it gave a median 0.8 of the measured value, and 0.65 to 1.1 for eight in ten. About a quarter of those were measured as diffusivities, which we multiplied by our own heat capacities. For 19 oxide and nitride films the median was 0.8 too, but that range was 0.5 to 1.6, and it predicted the changes between one laboratory's films no better than assuming none. In–Zn and In–Ga–Zn oxides read 0.45 to 0.75, and no oxide of Hf or Zr could be checked. Other temperatures are nearly unchecked, and the cold values can be much lower still, as Si₃N₄'s was at 100 K.", "cautions": ["Some of these results are doubtful; see the notes after them."], "at_300_k_w_per_m_k": 0.612, "along_x_y_and_z_at_300_k_w_per_m_k": [0.626, 0.596, 0.615], "by_temperature_w_per_m_k": {"100 K": 0.329, "150 K": 0.436, "200 K": 0.512, "250 K": 0.569, "300 K": 0.612, "400 K": 0.671, "500 K": 0.708, "600 K": 0.731}, "notes_on_the_results": {"cautions": ["In this cell, some interpolated modes away from Γ are imaginary, and are left out."]}}, "dielectric_response": {"method": "Perturbation theory in r²SCAN+rVV10 by our DFT code, on a shifted 2×2×2 mesh, with the ions' part from the harmonic modes at Γ. One soft mode can dominate that part in a cell.", "known_error": "These weren't themselves checked against measurements. In 356 oxide cells both constants were a median 2% above those of a method in VASP, whose static constant erred by about 25% against measured oxides. That one was 1.6 to 1.8 times too high for five of nine films with much La or Zr, and only 0.4 to 0.6 of the four highest measured constants, those of Nb₂O₅, SrTa₂O₆, LaLuO₃ and a bismuth borate.", "electronic_dielectric_constant": 3.62, "static_dielectric_constant": 15.4, "mean_born_charges_e": {"O": -2.24, "Si": 3.96, "Ta": 5.84, "Te": 4.38}}, "run_times": ["r²SCAN+rVV10 relaxation, perturbation theory with a field and Allen–Feldman sums in our DFT code (103 atoms): 718 s on 16 vCPUs (AMD EPYC)."]}